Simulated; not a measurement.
{"material": "amorphous Ti₇₀Si₁₅Ge₉La₆ oxide", "nominal_atomic_percent": {"Ge": 3.03, "La": 2.02, "O": 66.33, "Si": 5.05, "Ti": 23.57}, "how_its_cells_were_made": "The learned potential PET-MAD-S 1.6 cooled 6 melts of about 99 atoms (starting temperature 2700 to 3300 K) at 60 to 72 K/ps, with its pressure corrected to DFT's, to 45% of their starting temperature, and then to 300 K in a few ps. VASP, in r²SCAN+rVV10 without spin, then relaxed each glass's atoms and volume at 0 K. Springs kept the hot anions from pairing. So fast a quench leaves more disorder than a real glass has, and the composition may really crystallise or unmix.", "cell": "Number 4 of 6. One cell's values scatter about the glass's.", "atoms_in_the_cell": {"Ge": 3, "La": 2, "O": 67, "Si": 5, "Ti": 24}, "structure": {"method": "A learned potential's quench, last relaxed in r²SCAN+rVV10 by our DFT code.", "cubic_cell_side_angstrom": 10.786, "positions_angstrom": {"Ge": [[1.82, 3.24, 3.56], [0.94, 5.38, 5.94], [8.79, 10.08, 1.42]], "La": [[5.37, 9.78, 6.35], [6.86, 3.62, 0.24]], "O": [[0.07, 10.56, 9.52], [9.42, 8.32, 9.18], [0.62, 4.36, 7.45], [3.28, 6.62, 0.39], [9.76, 5.48, 3.44], [1.74, 7.45, 8.56], [7.88, 9.72, 2.88], [1.17, 3.96, 4.95], [5.04, 6.46, 7.12], [7.1, 7.32, 9.02], [3.44, 8.51, 6.2], [5.57, 7.87, 0.55], [3.31, 3.3, 6.89], [0.46, 2.6, 2.66], [0.58, 5.56, 0.82], [3.59, 2.23, 9.17], [10.34, 8.95, 7.05], [1.65, 10.04, 7.44], [7.24, 1.54, 2.51], [4.46, 8.43, 8.71], [2.64, 5.72, 6.7], [5.47, 0.93, 4.26], [8.61, 1.86, 4.68], [7.43, 6.78, 4.11], [2.87, 1.87, 3.86], [5.15, 5.55, 1.93], [8.53, 6.14, 0.77], [8.16, 10.16, 5.88], [5.34, 4.2, 7.99], [8.89, 3.57, 1.59], [0.27, 2.17, 10.65], [9.69, 0.75, 1.86], [5.23, 3.28, 3.23], [1.16, 1.9, 8.27], [5.57, 5.49, 10.18], [1.06, 9.48, 4.85], [1.09, 7.95, 2.67], [2.76, 1.64, 1.22], [9.82, 8.71, 1.31], [1.02, 8.17, 10.71], [7.67, 5.13, 6.76], [2.9, 4.3, 2.63], [7.67, 7.91, 6.39], [7.93, 4.85, 9.18], [8.78, 0.29, 8.19], [5.43, 10.67, 10.14], [4.71, 10.79, 2.01], [4.38, 5.42, 4.54], [6.81, 9.76, 8.31], [6.24, 2.04, 9.05], [10.56, 0.66, 6.12], [9.71, 8.2, 4.28], [7.68, 10.07, 0.1], [6.01, 9.11, 4.25], [5.39, 3.36, 5.75], [9.35, 2.72, 7.74], [6.78, 1.59, 6.49], [7.6, 3.97, 4.1], [1.15, 6.85, 5.02], [2.34, 4.79, 9.51], [10.11, 5.81, 9.0], [9.89, 5.49, 6.05], [2.82, 10.7, 9.87], [4.16, 0.76, 7.22], [1.17, 10.31, 1.51], [8.53, 1.74, 10.2], [5.04, 2.35, 0.88]], "Si": [[0.65, 8.81, 1.37], [4.87, 6.39, 0.54], [0.54, 8.07, 4.19], [0.52, 10.03, 6.25], [4.42, 4.71, 3.1]], "Ti": [[6.46, 5.64, 8.17], [6.13, 10.5, 3.07], [2.1, 3.55, 8.23], [8.4, 5.43, 4.78], [6.55, 2.5, 4.69], [7.29, 0.56, 9.46], [5.8, 8.83, 9.78], [8.76, 1.09, 6.35], [4.3, 4.89, 6.31], [5.19, 2.37, 7.48], [8.86, 2.17, 2.81], [8.71, 6.62, 9.82], [3.32, 7.43, 7.5], [4.1, 1.16, 10.59], [4.2, 1.73, 2.59], [9.37, 4.59, 7.72], [8.43, 9.01, 7.56], [0.44, 8.9, 8.93], [9.82, 5.2, 1.7], [1.72, 6.27, 10.34], [10.13, 1.49, 9.17], [2.58, 0.66, 8.31], [7.92, 8.48, 4.53], [0.91, 1.33, 1.29]]}}, "density": {"method": "The volume that VASP's r²SCAN+rVV10 gave after the learned potential's quench.", "known_error": "It was 4% from the measured density (root mean square) in 45 oxide glasses and dense films.", "g_per_cm3": 3.78}, "thermal_conductivity": {"method": "Calculated by the harmonic theory of Allen and Feldman, in r²SCAN+rVV10 without spin, by our plane-wave PAW DFT code. That relaxed the cell's atoms again at its volume, to 0.003 eV/Å, and found its force constants by perturbation theory, at 500 eV and Γ. They were interpolated to 4×4×4 wavevectors, with the long-ranged forces of the Born charges. A mode's diffusivity sums its couplings to the others by the heat flux, and we gave that sum's delta function a Gaussian's standard deviation of 1.2 meV, which is four spacings of the lower half of the modes. The modes have Bose–Einstein statistics, and the structure is frozen at every temperature. Anharmonicity, the long free paths of sound waves, any electrons' heat and a film's interfaces are left out.", "known_error": "It usually reads low, and it failed its check on films. For about 55 bulk oxide glasses at room temperature, it gave a median 0.8 of the measured value, and 0.65 to 1.1 for eight in ten. About a quarter of those were measured as diffusivities, which we multiplied by our own heat capacities. For 19 oxide and nitride films the median was 0.8 too, but that range was 0.5 to 1.6, and it predicted the changes between one laboratory's films no better than assuming none. In–Zn and In–Ga–Zn oxides read 0.45 to 0.75, and no oxide of Hf or Zr could be checked. Other temperatures are nearly unchecked, and the cold values can be much lower still, as Si₃N₄'s was at 100 K.", "at_300_k_w_per_m_k": 0.964, "along_x_y_and_z_at_300_k_w_per_m_k": [1.01, 0.925, 0.955], "by_temperature_w_per_m_k": {"100 K": 0.459, "150 K": 0.653, "200 K": 0.792, "250 K": 0.892, "300 K": 0.964, "400 K": 1.06, "500 K": 1.11, "600 K": 1.14}}, "dielectric_response": {"method": "Perturbation theory in r²SCAN+rVV10 by our DFT code, on a shifted 2×2×2 mesh, with the ions' part from the harmonic modes at Γ. One soft mode can dominate that part in a cell.", "known_error": "These weren't themselves checked against measurements. In 356 oxide cells both constants were a median 2% above those of a method in VASP, whose static constant erred by about 25% against measured oxides. That one was 1.6 to 1.8 times too high for five of nine films with much La or Zr, and only 0.4 to 0.6 of the four highest measured constants, those of Nb₂O₅, SrTa₂O₆, LaLuO₃ and a bismuth borate.", "electronic_dielectric_constant": 4.4, "static_dielectric_constant": 19.5, "mean_born_charges_e": {"Ge": 3.83, "La": 4.21, "O": -2.31, "Si": 3.81, "Ti": 4.84}}, "run_times": ["r²SCAN+rVV10 relaxation, perturbation theory with a field and Allen–Feldman sums in our DFT code (101 atoms): 548 s on 16 vCPUs (AMD EPYC)."]}